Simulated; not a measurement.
{"formula": "Cs3Ce2DyS6", "space_group": "C2/m", "property": "magnetic ground state among collinear orders", "method": {"name": "r²SCAN+rVV10", "program": "our DFT code", "known_error": "On compounds of Ce, Yb and the actinides in our tests, it told rightly whether a magnet has a net moment or is an antiferromagnet in 29 of 41, and gave moments to 30 of 43 that have no magnetic order. Its competing phases and elements may have used any of our builds. Put on one zero, their energies agreed within 0.13 meV per atom in nine of ten, but about one magnetic run in fifty ended in another state."}, "notes": ["The moments are spins alone, and a site's is that within a sphere whose radius is about 0.4 of its atom's shortest bond.", "Dy is calculated as trivalent, with its 4f electrons held in the core, so their moment and levels are left out. Its PAW file is pslibrary's, regenerated with an added f projector that was set by agreement with VASP.", "r²SCAN leaves the 4f electron of trivalent Ce at the Fermi level, which can make an insulator a metal. A partly filled 4f shell has several states in r²SCAN, and a calculation can end in one that is up to 0.1 eV per atom above the lowest.", "Beside the open 4f shell of trivalent Ce, Eu or Yb, the gap in r²SCAN+rVV10 usually opens at the 4f levels, and was 4 to 8 times too narrow in our tests on five oxides.", "The moment on Ce is the spin alone, without the orbital moment, which opposes the spin and is usually larger."], "caution": "Some of these results are doubtful; see the notes after them.", "structure": {"cell": {"a": 7.257, "b": 12.569, "c": 8.378, "beta": 106.78}, "sites": [["Cs", "2a", 0, 0, 0], ["Cs", "4g", 0, 0.3321, 0], ["Ce", "4h", 0, 0.1666, 0.5], ["Dy", "2d", 0, 0.5, 0.5], ["S", "4i", 0.2392, 0, 0.6864], ["S", "8j", 0.2234, 0.3385, 0.6856]], "relaxed_in": "r²SCAN+rVV10", "starting_structure": "a calculated one from the Alexandria database"}, "values": {"magnetic_order_without_the_4f_moments_of_Dy": "ferromagnetic", "kind_of_order_is_decided_in_this_method": false, "net_moment_without_the_4f_moments_of_Dy_μB_per_formula_unit": 2.0, "magnetisation_without_the_4f_moments_of_Dy_T": 0.064, "site_moments_without_the_4f_moments_of_Dy_μB": {"Ce": 0.99}, "list_of_orders": [{"order": "spins opposed in 1/3 of the Ce–Ce pairs at 4.19 Å and none at 8.38 Å", "energy_meV_per_magnetic_atom": -0.3}, {"order": "spins opposed in 1/3 of the Ce–Ce pairs at 4.19 Å and all at 8.38 Å", "energy_meV_per_magnetic_atom": -0.3}, {"order": "spins opposed in 2/3 of the Ce–Ce pairs at 4.19 Å and none at 8.38 Å", "energy_meV_per_magnetic_atom": -0.3}, {"order": "spins opposed in 2/3 of the Ce–Ce pairs at 4.19 Å and all at 8.38 Å", "energy_meV_per_magnetic_atom": -0.3}, {"order": "spins opposed in all of the Ce–Ce pairs at 4.19 Å and none at 8.38 Å", "energy_meV_per_magnetic_atom": -0.1}, {"order": "parallel spins", "energy_meV_per_magnetic_atom": 0}]}, "ground_state": {"method": "r²SCAN+rVV10", "program": "our DFT code", "energy_above_hull_meV_per_atom": 7}, "notes_on_the_results": {"notes": ["By their coarse meshes of k-points, the list's energies can be several meV off.", "The magnetic order is undecided, since the lowest states are too close to rank with confidence. One of them has opposed spins and no net moment, and the values are for another.", "This is the lowest state found from 13 collinear starts. The list's distances and energies, per Ce, are from rougher runs with fewer k-points, on the structure relaxed from parallel spins. With the full k-points, and relaxed only where that promised a gain, the best other state lies within 0.1 meV per Ce of it. The gap depends on the order: in r²SCAN+rVV10 and on the same k-points, another state, with opposed spins and no net moment, has a gap that is 0.06 eV wider. The list leaves out further states, from −0.1 up."]}}